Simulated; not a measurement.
{"title": "Diffusion of Ti through RhAl, by Rh vacancies", "series": ["Guests in RhAl, on the Rh site", "Ti in intermetallic compounds, on a host atom's site"], "method": "Plane-wave PAW DFT in our DFT code, in a neutral periodic cell of the ideal crystal, of fixed size, at 0 K, with no zero-point energy or spin–orbit coupling. The learned potential PET-OMat-S 1.0 proposed starting structures, and gives none of the values. r²SCAN relaxed them with quicker settings: a 2×2×2 k-mesh, a smearing of 0.2 eV, coarser grids, larger cores for a host's late metals, and plane waves that fade out around 390 eV. r²SCAN's energies are single points at those structures, on a 8×8×8 mesh (interpolated from a coarser one) with that cutoff at 450 eV and a search for lower electronic and magnetic states, and are extrapolated from a smearing of 0.1 eV to none. PBEsol, RPBE and optB86b-vdW gave single points on the coarse mesh, with spin only where r²SCAN has moments and with those structures stretched to each one's own lattice, and take r²SCAN's correction for the mesh.", "search": "The potential found 7 forms and tried 40 paths between them. r²SCAN then made 8 relaxations, screened the saddles that could matter by single points, and made 4 climbing-image elastic bands, from bent starts. No saddle's vibrations were calculated. The search allows one vacancy, within 5.4 Å of the guest, and at most one host atom on a wrong site, so it leaves out clusters of vacancies. This is diffusion through the perfect lattice, while in a real film grain boundaries are often much faster.", "definitions": "The migration barrier is the highest saddle of the lowest path found on which the guest can travel without end, over the defect's lowest form. The pair has to travel as a whole, so the vacancy must also get round the guest, or leave it and come back. A binding energy is positive where the two attract. The activation energies are the highest saddle over the lone guest on its site, with and without the cost of making the vacancy, and hold at low temperature while few guests are paired. But where a vacancy costs less than the binding energy, most guests on these sites are paired in equilibrium, so the one with equilibrium vacancies counts from the pair, and equals the migration barrier. Clusters aren't allowed for. A guest that prefers another sort of site has to pay that difference too. A removed host atom goes to a reservoir at either of two limits. Each is where the host meets that pure element (face-centred cubic Rh; face-centred cubic Al) or, if that comes first, where the other element's vacancies cost nothing. Each method has its own limits, which are named as in r²SCAN. These are outer bounds, which ignore antisites, the host's other compounds and any that the guest would form. A relaxation volume is by how much the defect would swell a free crystal, and directions are on the conventional cell's three axes.", "known_errors": "Against measurements, the main method's activation energies with equilibrium vacancies, taken at a pure element's chemical potential or midway between the two and not at these records' narrower limits, were 51% off on average (2.25 eV, and at worst 101% too high, for Mo in MoSi₂) for 10 cases in TiC, ZrC, NbC, NiAl, MoSi₂, TiSi₂, CoSi₂ and TiN, and 9 were too high. That misses our mark for the values. The other functionals erred alike. The cell's size and the search's limits explain a part. The rest, which wasn't tested, is probably that real samples are off stoichiometry, and diffuse by clusters of defects or along boundaries. So diffusion in a real film may be many decades faster. The barrier wasn't checked apart from the other terms. In tests, a final mesh 1.6 times as dense moved 9 barriers by 0.01 eV on average (0.4% of their size, and 0.03 eV at most), and 21 vacancies' formation energies by 0.03 eV on average (1.4% of their size, and 0.13 eV at most). Cells of twice the size moved 14 barriers by 0.09 eV on average (3.0% of their size, and 0.39 eV at most), and 12 vacancies' formation energies by 0.07 eV on average (2.3% of their size, and 0.29 eV at most). VASP in our DFT code's place moved 7 barriers by 0.01 eV on average (0.3% of their size, and 0.02 eV at most), and 4 vacancies' formation energies by 0.01 eV on average (0.3% of their size, and 0.02 eV at most). The search can miss a lower path or form. Of 53 routes that a test searched again, twice as hard and with other potentials, 4 ended with a saddle or a resting form over 0.1 eV lower, and 2 with one that much higher, by up to 23% of the barrier. Binding energies are less sure in proportion. The denser mesh moved 7 of them by 0.03 eV on average (9% of their size, and 0.06 eV at most), and the larger cells moved 10 by 0.04 eV (10%, and 0.14 eV at most).", "doubts": ["Some of these results are doubtful; see the notes after them."], "host": {"name": "RhAl", "structure": "CsCl type", "space_group": "Pm-3m (221)", "r²SCAN lattice constants, Å": [2.979, 2.979, 2.979], "r²SCAN bulk modulus, GPa": 213, "supercell": "108 sites, at least 12.64 Å from their images", "formation energy, eV per atom": {"r²SCAN": -1.16, "PBEsol": -1.09, "RPBE": -1.06, "optB86b-vdW": -1.07}, "r²SCAN mean Bader charges, e": {"Rh": -2.15, "Al": 2.15}, "r²SCAN chemical potentials, in eV from the pure elements'": {"Rh-rich (where Al vacancies cost nothing)": {"Rh": -0.2, "Al": -2.13}, "Al-rich (where Rh vacancies cost nothing)": {"Rh": -1.98, "Al": -0.34}}}, "values": {"migration barrier, eV": {"r²SCAN": 3.66, "PBEsol": 3.64, "RPBE": 3.28, "optB86b-vdW": 3.45}, "vacancy's formation energy, eV": {"against pure Rh": {"r²SCAN": 1.98, "PBEsol": 1.94, "RPBE": 1.82, "optB86b-vdW": 1.85}, "Rh-rich (where Al vacancies cost nothing)": {"r²SCAN": 1.78, "PBEsol": 1.94, "RPBE": 1.59, "optB86b-vdW": 1.73}, "Al-rich (where Rh vacancies cost nothing)": {"r²SCAN": 0.0, "PBEsol": 0.0, "RPBE": 0.0, "optB86b-vdW": 0.0}}, "activation energy with equilibrium vacancies, eV": {"Rh-rich (where Al vacancies cost nothing)": {"r²SCAN": 5.3, "PBEsol": 5.41, "RPBE": 4.72, "optB86b-vdW": 5.03}, "Al-rich (where Rh vacancies cost nothing)": {"r²SCAN": 3.66, "PBEsol": 3.64, "RPBE": 3.28, "optB86b-vdW": 3.45}}, "binding energy of the lowest pair, eV": {"r²SCAN": 0.14, "PBEsol": 0.17, "RPBE": 0.15, "optB86b-vdW": 0.15}, "activation energy at a fixed concentration of vacancies, eV": {"r²SCAN": 3.51, "PBEsol": 3.48, "RPBE": 3.13, "optB86b-vdW": 3.29}, "r²SCAN binding energy of a pair 5.16 Å apart, partly with the quicker settings, eV": 0.04, "the path's highest hop that moves the guest": {"in which": "the guest moves 2.45 Å and an atom of Al moves 2.45 Å", "its top over the lowest pair, eV": {"r²SCAN": 2.5, "PBEsol": 2.34, "RPBE": 2.21, "optB86b-vdW": 2.34}}, "directions": "That barrier is for travel in all three dimensions.", "agreement": "r²SCAN, PBEsol, RPBE and optB86b-vdW put the migration barrier from 3.28 to 3.66 eV, a spread of 10% of r²SCAN's value."}, "rates": {"about": "Each is log₁₀ of a rate in s⁻¹, as ν exp(−E/kT) with that functional's energy. ν is 4.3 THz, the frequency in a sine-shaped well of the limiting hop's r²SCAN height, length and mass. That leaves out the entropy and the number of equivalent hops, which can add two or more decades, and an error of 0.1 eV is 0.75 decades at 400 °C.", "one pair's passages over the highest saddle": {"100 °C": {"r²SCAN": -36.7, "PBEsol": -36.6, "RPBE": -31.7, "optB86b-vdW": -33.9}, "400 °C": {"r²SCAN": -14.7, "PBEsol": -14.7, "RPBE": -11.9, "optB86b-vdW": -13.2}, "800 °C": {"r²SCAN": -4.5, "PBEsol": -4.5, "RPBE": -2.8, "optB86b-vdW": -3.6}}}, "the lowest form, in r²SCAN": {"form": "The guest is on a site of Rh, 0.04 Å from its centre. Empty site: Rh (4.2 Å from the guest).", "guest's nearest atoms' distances, Å": {"Al": [2.64, 2.65, 2.65, 2.65, 2.65, 2.65, 2.67, 2.67], "Rh": [2.95, 2.95, 2.96, 2.97, 3.0, 3.01]}, "guest's Bader charge, e": 0.95, "guest's Bader volume, Å³": 11.0, "guest's moment, μB": 1.14, "relaxation volume, Å³": 1.1, "atoms around the guest (x y z from it, Å)": "Al 1.49 1.53 -1.56; Al 1.49 -1.53 -1.56; Al -1.56 -1.53 1.50; Al -1.56 1.53 1.50; Al 1.57 -1.45 1.57; Al 1.57 1.45 1.57; Al -1.55 1.52 -1.56; Al -1.56 -1.52 -1.56; Rh 2.94 0.00 -0.07; Rh -0.07 0.00 2.95; Rh -0.03 -2.96 -0.03; Rh -0.03 2.97 -0.03; Rh -3.00 0.00 -0.04; Rh -0.04 0.00 -3.01"}, "the highest saddle, in r²SCAN": {"on a hop in which": "an atom of Rh moves 3.05 Å", "that atom's nearest atoms' distances, Å": {"Al": [2.3, 2.32, 2.32, 2.33]}, "guest's nearest atoms' distances, Å": {"Al": [2.53, 2.6, 2.64, 2.64, 2.65, 2.67, 2.67, 2.68], "Rh": [2.91, 2.94, 2.95, 3.02, 3.02, 3.07]}, "guest's Bader charge, e": 0.83, "guest's Bader volume, Å³": 11.2, "guest's moment, μB": 1.24, "relaxation volume, Å³": 7.5, "atoms around the guest (x y z from it, Å)": "Al 1.40 -1.57 1.40; Al -1.49 1.51 -1.50; Al 1.58 1.48 -1.50; Al -1.50 1.48 1.58; Al -1.49 -1.60 -1.49; Al -1.49 -1.59 1.54; Al 1.55 -1.59 -1.49; Al 1.62 1.37 1.63; Rh 0.04 2.91 0.04; Rh -2.94 -0.06 0.03; Rh 0.04 -0.06 -2.95; Rh 0.02 -0.06 3.02; Rh 3.02 -0.06 0.02; Rh 0.01 -3.07 0.01"}, "path": {"about": "Energies here are r²SCAN's with the quicker settings, over form A, which is the lowest with the final ones. These hops can be repeated without end, and each round advances the guest by 2.11 Å along [1 -1 0] on average.", "forms": {"A": {"energy, eV": 0.0, "form": "The guest is on a site of Rh, 0.04 Å from its centre. Empty site: Rh (4.2 Å from the guest)."}, "B": {"energy, eV": 0.1, "form": "The guest is on a site of Rh, 0.06 Å from its centre. Empty site: Rh (5.1 Å from the guest)."}, "C": {"energy, eV": 0.87, "form": "The guest is on a site of Al, 0.1 Å from its centre. Empty or shared site: Rh (2.5 Å from the guest). An atom of Al (2.7 Å from the guest) stands on a site of Rh."}}, "hops": [{"from": "A", "to": "B", "in which": "an atom of Rh moves 3.05 Å", "top, eV": 3.6}, {"from": "B", "to": "A", "in which": "an atom of Rh moves 3.05 Å", "top, eV": 3.6}, {"from": "A", "to": "C", "in which": "the guest moves 2.45 Å and an atom of Al moves 2.45 Å", "top, eV": 2.48}, {"from": "C", "to": "C", "in which": "an atom of Al moves 2.41 Å and an atom of Al moves 2.41 Å", "top, eV": 2.23}, {"from": "C", "to": "A", "in which": "the guest moves 2.45 Å and an atom of Al moves 2.45 Å", "top, eV": 2.48}]}, "notes_on_the_results": {"doubts": ["A host atom's hop limits the path, and atoms can take wrong sites well under its top. Cycles with two host atoms on wrong sites weren't tried, so the barrier is an upper bound."]}, "run_times": ["r²SCAN relaxation of the perfect supercell, in our DFT code (108 atoms): 87 s on 16 vCPUs (AMD EPYC).", "r²SCAN single points at the full cutoff, on the fine mesh with a search for lower electronic states, and on the coarse mesh, in our DFT code, 7 runs (107 to 108 atoms): 31 to 55 s each on one H100.", "single points in PBEsol, RPBE, optB86b-vdW, in our DFT code, 4 runs (107 to 108 atoms): 11 to 78 s each on one H100.", "relaxations of a reference crystal or molecule in each functional, in our DFT code, 8 runs (1 to 2 atoms): 5 to 16 s each on 8 vCPUs (AMD EPYC).", "a search for forms and paths with the learned potential PET-OMat-S 1.0, which only proposes structures (107 atoms): 538 s on 8 vCPUs (AMD EPYC).", "a stretch of the search for the lowest path, which is many r²SCAN relaxations and elastic bands, in our DFT code (107 atoms): 179 s on one H100.", "a search for single sites' forms with the learned potential PET-OMat-S 1.0, which only proposes structures, 2 runs (107 to 108 atoms): 25 to 233 s each on 4 vCPUs (AMD EPYC, Intel Xeon).", "r²SCAN relaxations of one site, in our DFT code, 2 runs (107 to 108 atoms): 32 to 198 s each on 8 vCPUs (AMD EPYC)."]}